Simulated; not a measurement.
{"formula": "AcTcPO", "space_group": "P4/nmm", "property": "optical response and colour of a metal", "method": {"name": "r²SCAN", "program": "dft", "known_error": "In our tests on 21 metals, its reflectance near 633 nm missed the measured one by 4 percentage points in the median, but by 19 to 28 in copper, TiN and AuAl₂, and in an earlier test by 38 in VN."}, "notes": ["The spectrum is that of independent particles, without local fields or spin–orbit coupling. The free electrons' damping isn't calculated, but taken as 0.1 eV. The transitions between bands are smeared by 0.1 eV, and their lifetimes, which would smooth peaks and dips, are left out.", "A reflectance is a flat surface's at normal incidence, and the colour is that of its mirror reflection in daylight. They and ε are means over polarisations. The film is free-standing and has that mean ε, and the sunlight is AM1.5G. The sphere is far smaller than the wavelength, and a value for a range is a mean over photon energy. The dip is the lowest clear local minimum from 390 to 750 nm, and its place is only rough.", "These are the figures of the magnetic order that is given, and can change much with that order. The plasma energy and colour can be far off if the moments are false.", "The lowest plasmon is taken as the first energy at which ε₁ rises through zero with an ε₂ under 2, or under 5 if that zero is sharp. The strongest peak of energy loss can lie far higher. Over 8 eV ε₁ often grazes zero, so the plasmon can be many eV wide, and another zero could have counted. Its energy hasn't been tested against measurement."], "caution": "The crystal's structure or ground state is in some doubt; see the notes after the results.", "structure": {"origin_choice": 2, "cell": {"a": 4.165, "c": 8.791}, "sites": [["Ac", "2c", 0.25, 0.25, 0.3519], ["Tc", "2a", 0.75, 0.25, 0], ["P", "2c", 0.25, 0.25, 0.8764], ["O", "2b", 0.75, 0.25, 0.5]], "relaxed_in": "r²SCAN", "starting_structure": "a calculated one from the Alexandria database"}, "values": {"unscreened_plasma_energy_of_free_electrons_eV": 3.47, "least_unscreened_plasma_energy_over_polarisations_eV": 0.36, "polarisation_of_plasmon_and_onset": "across c", "lowest_plasmon_eV": 15.76, "interband_onset_eV": null, "reflectance_percent": {"450 nm": 27, "550 nm": 25, "633 nm": 33, "650 nm": 36}, "permittivity_at_633_nm": {"ε1": 2.3, "ε2": 6.3}, "dip_in_reflectance": {"wavelength_nm": 570, "reflectance_percent": 24}, "interband_ε2": {"0.5 eV": 8.0, "0.75 eV": 5.2, "1 eV": 5.9, "1.25 eV": 4.6, "1.5 eV": 4.5, "2 eV": 5.2, "3 eV": 6.9, "5 eV": 4.6}, "colour_CIELAB": {"L*": 58, "a*": 3, "b*": -3, "C*": 5}, "sunlight_absorbed_by_an_opaque_piece_percent": 63, "daylight_through_a_10_nm_film_percent": 59, "width_of_hyperbolic_range_eV": 0.6, "absorption_of_a_small_sphere_in_water_um2_per_um3": {"400 to 700 nm": 13, "700 to 1350 nm": 9.7}, "mean_interband_ε2_from_800_to_2500_nm": 5.4}, "ground_state": {"method": "r²SCAN", "program": "dft", "energy_above_hull_meV_per_atom": 0, "magnetic_order": "ferromagnetic", "kind_of_order_is_decided_in_this_method": false}, "notes_on_the_results": {"notes": ["The free electrons' plasma energy is 3.47 eV (4.2 across c and 0.4 along c). The plasmon is given for light polarised across c, where the crystal conducts best. That polarisation's ε₁ first rises through zero at 1.40 eV, but with an ε₂ of 5.5 that is too damped to count as a plasmon. The lowest zero that is sharp, or has little loss, is the plasmon at 15.76 eV.", "Up to 8 eV, the mean ε₂ of the transitions between bands has local peaks of 9.4 at 1.8 eV, 8.8 at 3.2 eV and 6.6 at 5.6 eV. For light polarised across c, the ε₂ of the transitions between bands is already over 1 at 0.3 eV, the lowest energy that is looked at, so no onset is given. A clear window, in which it stays under 1 just above the plasmon, is looked for only where the plasmon lies under 5 eV.", "At 633 nm, by axis, ε is 0.10 + 7.5i across c and 6.6 + 3.9i along c. Depending on the polarisation, it reflects 37% across c and 24% along c, a contrast of 14 points by the unrounded values.", "Between 0.5 and 5 eV, a small sphere of it in water absorbs with its most prominent peak at 4.02 eV, where its cross-section for each volume is 37 μm² per μm³ and ε is 0.44 + 5.2i for the polarisation that absorbs most. The sphere's plasmon needs ε₁ near −3.5 and a small ε₂.", "From 0.3 eV, the lowest energy that is looked at, to 0.90 eV the crystal is hyperbolic: ε₁ is negative for one polarisation and positive for another, and in both larger in size than ε₂. The loss matters least at 0.52 eV, where ε is −56 + 23i across c and 9.4 + 1.8i along c. Its upper end is set by the negative ε₁, and just beyond it ε is −9.9 + 10i across c.", "The remaining notes are on the crystal's structure and ground state.", "The magnetic order is undecided, since the lowest states are too close to rank with confidence. DFT often gives a metal weak moments that the real one lacks, so this one's may not be real."]}, "run_times": {"this_property": ["r²SCAN single point with independent-particle optics (8 atoms, 576 k-points, 79 empty bands, k·p interpolation between the k-points, spin-polarised): 84 min on 4 vCPUs (Intel Xeon)."]}}